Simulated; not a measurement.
{"material": "amorphous Si₆₉B₃₁ oxynitride with 34% N", "nominal_atomic_percent": {"B": 12.03, "N": 20.81, "O": 40.39, "Si": 26.78}, "how_its_cells_were_made": "The learned potential PET-MAD-S 1.6 cooled 6 melts of about 100 atoms (starting temperature 4200 to 4500 K) at 110 to 120 K/ps, with its pressure corrected to DFT's, to 45% of their starting temperature, and then to 300 K in a few ps. VASP, in r²SCAN+rVV10 without spin, then relaxed each glass's atoms and volume at 0 K. Springs kept the hot anions from pairing. So fast a quench leaves more disorder than a real glass has, and the composition may really crystallise or unmix.", "caution": "Some of these results are doubtful; see the notes after them.", "cell": "Number 4 of 6. One cell's values scatter about the glass's.", "atoms_in_the_cell": {"B": 12, "N": 20, "O": 40, "Si": 26}, "structure": {"method": "A learned potential's quench, last relaxed in r²SCAN+rVV10 by our DFT code.", "cubic_cell_side_angstrom": 10.754, "positions_angstrom": {"B": [[7.13, 6.04, 1.38], [9.8, 5.49, 4.15], [8.54, 1.52, 10.31], [4.8, 1.95, 2.19], [3.35, 2.86, 4.17], [0.87, 2.9, 1.59], [4.03, 0.51, 6.5], [0.24, 8.13, 0.77], [2.74, 9.93, 10.01], [1.09, 8.62, 8.43], [1.29, 4.85, 8.68], [3.34, 0.4, 3.48]], "N": [[1.13, 4.34, 1.55], [6.81, 5.66, 2.77], [2.64, 0.25, 6.86], [10.44, 9.22, 0.41], [4.4, 1.15, 0.98], [3.78, 1.78, 3.3], [5.33, 3.34, 1.79], [3.64, 3.26, 10.22], [7.43, 4.72, 0.69], [6.88, 7.02, 0.34], [7.24, 10.43, 4.79], [2.7, 0.58, 9.66], [0.14, 4.3, 8.72], [10.49, 9.17, 8.36], [4.92, 4.08, 7.47], [4.32, 7.01, 7.24], [2.57, 5.33, 8.56], [2.68, 4.04, 3.77], [6.24, 9.8, 1.08], [9.13, 2.77, 9.91]], "O": [[8.62, 5.61, 4.81], [9.2, 1.92, 4.56], [0.63, 1.48, 5.72], [0.17, 5.05, 4.81], [9.28, 0.26, 6.74], [0.78, 7.01, 1.13], [8.08, 8.95, 9.79], [10.5, 2.4, 2.23], [6.14, 5.53, 5.55], [5.54, 8.63, 9.41], [8.61, 0.51, 2.36], [6.09, 1.12, 2.84], [1.76, 2.02, 1.04], [2.41, 5.81, 5.93], [6.4, 6.48, 8.2], [4.79, 1.35, 7.33], [8.01, 3.08, 2.73], [2.07, 8.97, 9.31], [0.5, 9.6, 5.78], [3.68, 5.36, 1.33], [2.19, 0.07, 4.14], [3.96, 10.09, 2.81], [1.97, 6.26, 3.27], [6.31, 8.83, 6.85], [4.61, 0.14, 5.3], [9.83, 5.81, 2.8], [2.63, 2.74, 7.94], [5.27, 5.1, 10.05], [3.6, 2.81, 5.52], [0.5, 1.53, 8.47], [3.51, 9.45, 0.29], [1.48, 7.62, 7.55], [8.03, 5.11, 9.1], [7.42, 1.44, 0.37], [6.13, 2.3, 5.3], [7.01, 7.75, 4.5], [9.84, 5.38, 0.21], [9.43, 2.77, 7.09], [8.8, 8.55, 6.17], [9.18, 0.44, 9.81]], "Si": [[9.58, 9.63, 9.79], [6.74, 5.78, 9.83], [2.68, 6.57, 7.33], [6.71, 8.67, 10.61], [4.55, 4.24, 0.52], [3.57, 3.87, 8.62], [2.08, 1.24, 8.2], [2.5, 4.99, 2.35], [7.14, 0.44, 1.66], [8.75, 4.37, 10.35], [10.21, 2.8, 8.52], [4.97, 2.69, 6.39], [10.75, 5.59, 1.49], [4.52, 10.24, 1.29], [5.42, 5.64, 6.99], [7.14, 6.17, 4.38], [9.15, 1.94, 2.97], [5.57, 7.97, 7.95], [6.06, 0.75, 4.64], [3.1, 1.75, 0.1], [7.33, 8.99, 5.53], [6.85, 4.0, 2.14], [9.94, 9.53, 6.75], [1.5, 0.11, 5.57], [9.79, 1.61, 6.02], [1.77, 5.28, 4.59]]}}, "density": {"method": "The volume that VASP's r²SCAN+rVV10 gave after the learned potential's quench.", "known_error": "It was 4% from the measured density (root mean square) in 45 oxide glasses and dense films.", "g_per_cm3": 2.38}, "thermal_conductivity": {"method": "Calculated by the harmonic theory of Allen and Feldman, in r²SCAN+rVV10 without spin, by our plane-wave PAW DFT code. That relaxed the cell's atoms again at its volume, to 0.003 eV/Å, and found its force constants by perturbation theory, at 500 eV and Γ. They were interpolated to 4×4×4 wavevectors, with the long-ranged forces of the Born charges. A mode's diffusivity sums its couplings to the others by the heat flux, and we gave that sum's delta function a Gaussian's standard deviation of 1.8 meV, which is four spacings of the lower half of the modes. The modes have Bose–Einstein statistics, and the structure is frozen at every temperature. Anharmonicity, the long free paths of sound waves, any electrons' heat and a film's interfaces are left out.", "known_error": "It usually reads low, and it failed its check on films. For about 55 bulk oxide glasses at room temperature, it gave a median 0.8 of the measured value, and 0.65 to 1.1 for eight in ten. About a quarter of those were measured as diffusivities, which we multiplied by our own heat capacities. For 19 oxide and nitride films the median was 0.8 too, but that range was 0.5 to 1.6, and it predicted the changes between one laboratory's films no better than assuming none. In–Zn and In–Ga–Zn oxides read 0.45 to 0.75, and no oxide of Hf or Zr could be checked. Other temperatures are nearly unchecked, and the cold values can be much lower still, as Si₃N₄'s was at 100 K.", "at_300_k_w_per_m_k": 0.892, "along_x_y_and_z_at_300_k_w_per_m_k": [0.906, 0.748, 1.02], "by_temperature_w_per_m_k": {"100 K": 0.368, "150 K": 0.556, "200 K": 0.699, "250 K": 0.808, "300 K": 0.892, "400 K": 1.01, "500 K": 1.09, "600 K": 1.14}}, "dielectric_response": {"method": "Perturbation theory in r²SCAN+rVV10 by our DFT code, on a shifted 2×2×2 mesh, with the ions' part from the harmonic modes at Γ. One soft mode can dominate that part in a cell.", "known_error": "These weren't themselves checked against measurements. In 356 oxide cells both constants were a median 2% above those of a method in VASP, whose static constant erred by about 25% against measured oxides. That one was 1.6 to 1.8 times too high for five of nine films with much La or Zr, and only 0.4 to 0.6 of the four highest measured constants, those of Nb₂O₅, SrTa₂O₆, LaLuO₃ and a bismuth borate.", "electronic_dielectric_constant": 2.66, "static_dielectric_constant": 5.09, "mean_born_charges_e": {"B": 2.09, "N": -2.0, "O": -1.74, "Si": 3.25}}, "notes_on_the_results": {"caution": ["In this cell, as last relaxed in r²SCAN+rVV10 by our DFT code, boron has only two neighbours within 2 Å at 2 of 12 sites. The learned potential's fast quench often leaves such atoms, which a real glass needn't have. In r²SCAN+rVV10, cells with them typically have a harmonic mode at 1,800 to 2,100 cm⁻¹, which cells without them lack."]}, "run_times": ["r²SCAN+rVV10 relaxation, perturbation theory with a field and Allen–Feldman sums in our DFT code (98 atoms): 339 s on 16 vCPUs (AMD EPYC)."]}